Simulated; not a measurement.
{"formula": "Sn4Te3S", "space_group": "Pmn2_1", "property": "spin–orbit splittings at the band edges", "method": {"name": "r²SCAN with spin–orbit coupling", "program": "dft", "known_error": "In our tests on 11 semiconductors with no atom heavier than tellurium, r²SCAN's split-off energies were typically 5% under the measured ones (in Carrier and Wei, arXiv:cond-mat/0403409), while its gaps are usually too narrow, and its spin splittings have had only one test against measurement (Sakano et al., arXiv:1205.3005)."}, "notes": ["The bands, and so the gap, were made self-consistent with spin–orbit coupling, with no atom moved.", "Coordinates of k are in the reciprocal axes of the conventional cell.", "The remaining notes are on the crystal's structure and ground state.", "The ground state's two gaps alone don't show whether spin–orbit coupling has inverted the bands."], "caution": "Some of these results are doubtful; see the notes after them.", "structure": {"cell": {"a": 12.424, "b": 6.296, "c": 6.294}, "sites": [["Sn", "2a", 0, 0.2056, 0], ["Sn", "2a", 0, 0.7651, 0.4508], ["Sn", "4b", 0.2412, 0.7493, 0.9994], ["Te", "2a", 0, 0.2493, 0.5093], ["Te", "4b", 0.2498, 0.7504, 0.507], ["S", "2a", 0, 0.7854, 0.03]], "relaxed_in": "r²SCAN+rVV10", "starting_structure": "a calculated one from the Alexandria database"}, "values": {"r²SCAN_gap_without_the_coupling_eV": 0.21, "r²SCAN_gap_with_the_coupling_eV": 0.12, "valence_top_at": "near k = (0.04, 0.5, 0.5)", "conduction_bottom_at": "near k = (0, 0.42, 0.45)", "valence_spin_splitting_meV": 0, "conduction_spin_splitting_meV": 73}, "ground_state": {"method": "r²SCAN+rVV10", "program": "dft", "energy_above_hull_meV_per_atom": 48, "magnetic_order": "none"}, "notes_on_the_results": {"notes": ["In so narrow a gap the coupling may have inverted the bands, which this calculation doesn't check.", "Without the coupling, neither edge is a threefold level that lies clear of the other bands, so no split-off energy is given.", "Spins at the valence edge: the band's two branches lie within 1 meV of each other. The edge lies 0.021 Å⁻¹ from the zone-boundary point k = (0, 0.5, 0.5), where time reversal makes them meet, and 21 meV higher than the band there. That is more than the splitting, so the edge has been moved by something else, and no linear coefficient describes it.", "Spins at the conduction edge: the band's two branches lie 73 meV apart. The edge lies 0.098 Å⁻¹ from the zone-boundary point k = (0, 0.5, 0.5), where time reversal makes them meet, and 126 meV lower than the band there. That is more than the splitting, so the edge has been moved by something else, and no linear coefficient describes it.", "The remaining notes are on the crystal's structure and ground state.", "Another structure of this formula, one from Alexandria in space group R-3m, lies 10 meV per atom below the crystal.", "In r²SCAN+rVV10, a gap as narrow as this crystal's is often half the real one, or less."]}, "run_times": {"this_property": ["r²SCAN single point, 2 runs (16 atoms): 16 s (18 k-points) and 39 s (72 k-points) on 4 vCPUs (AMD EPYC).", "r²SCAN single point with band energies, 2 runs (16 atoms, 48 k-points): 12 s (bands at 20 k-points) and 29 s (bands at 70 k-points) on 16 vCPUs (AMD EPYC).", "r²SCAN single point with band energies, 3 runs (16 atoms, 48 k-points): from 27 s (bands at 4 k-points) to 32 s (bands at 10 k-points) on 4 vCPUs (AMD EPYC), summing to 91 s.", "r²SCAN+SOC single point with band energies (16 atoms, 36 k-points, with a search for the band edges over many further k-points): 2.2 min on 16 vCPUs (AMD EPYC).", "Together these used 57 vCPU-minutes."]}}